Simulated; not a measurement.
{"formula": "Y3CuSiS7", "space_group": "P6_3", "property": "point defect", "of": {"defect": "F on S's site", "site": ["S", "6c", 0.1072, 0.5835, 0.7375]}, "method": {"name": "r²SCAN supercell at one k-point, searched from several starting structures in PBEsol, corrected for its size, and set against HSE06's band edges", "program": "VASP 6.6.1, with our DFT code for the band edges and the permittivity, and pydefect 0.10.1 for the correction"}, "notes": ["The remaining notes are on the crystal's structure and ground state.", "r²SCAN puts Cu's and Ag's filled d levels too high, so such a compound's gap is typically 0.6 to 1.1 eV too narrow, and can close."], "caution": "Some of these results are doubtful; see the notes after them.", "values": {"host_band_gap_eV": 2.75, "stable_charges": [1, -1], "transition_levels": [{"charges": "+1/-1", "above_valence_band_eV": 2.13, "below_conduction_band_eV": 0.62}], "formation_energy_with_fermi_level_at_valence_band_top_eV": {"+1": -0.37, "-1": 3.9}, "formation_energy_with_fermi_level_in_mid_gap_eV": 1.0, "growth_for_these_energies": {"favours_the_defect": "most", "chemical_potentials_from_elements_at_0_K_eV": {"F": -4.52, "S": -1.15}, "in_equilibrium_with": ["elemental Si", "solid Cu₄Si from our own calculations", "solid YF₃ from the Materials Project", "solid YSF from the Materials Project"]}}, "structure": {"cell": {"a": 9.887, "c": 5.704}, "sites": [["Y", "6c", 0.1291, 0.3574, 0], ["Cu", "2a", 0, 0, 0.4558], ["Si", "2b", "1/3", "2/3", 0.5892], ["S", "2b", "1/3", "2/3", 0.2209], ["S", "6c", 0.0941, 0.2565, 0.4713], ["S", "6c", 0.1072, 0.5835, 0.7375]], "relaxed_in": "r²SCAN", "starting_structure": "a calculated one from the Materials Project"}, "ground_state": {"method": "r²SCAN", "program": "our DFT code", "energy_above_hull_meV_per_atom": 0, "magnetic_order": "none"}, "notes_on_the_results": {"notes": ["Charges from +1 to −1 were calculated, in a supercell of 48 atoms whose images lie 9.9 Å apart. There, at one mean-value k-point, away from Γ, VASP relaxed 13 defect structures with PBEsol, and then, with r²SCAN, the best at each charge that the defect held. A relaxation stops, often at its first step in the second functional, once it is predicted to gain under 4 meV more in the first or 8 meV in the second, and that gain is counted. One that runs out of steps may have up to 50 meV left. The size correction (after Kumagai and Oba) uses a static permittivity of 14.5 to 17.0 by axis. Of three sites it is on the one that is lowest at a charge of +1, by 0.11 and 0.61 eV in PBEsol. Its other charges were started only there, and on another site its levels may differ.", "Aligned by the mean electrostatic potential, HSE06's valence-band top lies 0.52 eV below r²SCAN's, and its conduction-band bottom 0.15 eV above r²SCAN's, whose gap is 2.08 eV with the supercell's settings. Unless it is said below, a deep level stays put while those edges move, so its depth changes by that edge's shift.", "The level (+1/−1) takes more than one electron at once (negative U), and there the charge 0 lies 0.57 eV higher by a hydrogen-like estimate.", "At a charge of +1, it has 1 Si at 1.69 Å and 2 Y at 2.72 to 3.07 Å, where S had 1 Si at 2.13 Å and 3 Y at 2.79 to 3.00 Å (of which 1 Y is now 3.66 Å away), and lies 0.6 Å off the site. At a charge of −1, it has 2 Y at 2.16 to 2.25 Å, where S had 1 Si at 2.13 Å and 3 Y at 2.79 to 3.00 Å (of which 2 Y are now 3.58 to 4.45 Å away and 1 Si is now 3.28 Å away), and lies 1.8 Å off the site.", "F₂ is taken as no richer than at 1000 K and 1 bar, and all else is at 0 K. With the Fermi level less than 0.37 eV above the valence-band top its energy is below zero, so it would form until it had pushed the Fermi level back.", "Only the nearest neighbours are listed, so longer bonds may be left out. HSE06 often makes so wide a gap too narrow, by a few tenths of an eV or, in the widest, by over 2 eV, so levels may lie further from one edge or both than is given, and one just inside the true gap may be missed. The edges' error also passes into the formation energies of charged states, and of those with a shallow or localised carrier."], "on_the_method": {"known_error": "Twenty donors' levels were 0.15 eV from measured ones on average, but the seven deeper than 0.1 eV were 0.4 off and the worst 1.4; formation energies were 0.5 eV off for Schottky and Frenkel pairs, nearly all in halides, and a like calculation of neutral oxygen vacancies was 0.8 eV off."}}, "run_times": {"this_property": ["Our DFT code, r²SCAN single point (24 atoms, 36 k-points): 24 s on 4 vCPUs (Intel Xeon).", "Our DFT code, HSE06 single point with band energies (24 atoms, 36 k-points, bands at 2 k-points): 3.7 min on 16 vCPUs (Intel Xeon).", "Our DFT code, r²SCAN single point with band energies (24 atoms, 45 k-points, bands at 4 k-points): 35 s on 4 vCPUs (Intel Xeon).", "Our DFT code, r²SCAN DFPT Γ-point phonons, permittivity and Born charges with their ground state (24 atoms, 45 k-points, further k-points of its own for the field's response): 1.9 min on 16 vCPUs (AMD EPYC).", "pydefect, finite-size charge corrections, 12 runs: 2 to 4 s each on 4 vCPUs (AMD EPYC), summing to 35 s.", "Its runs, timed or not, include those on the perfect crystal, and any on an element, but not those behind its hull of competing phases."]}}